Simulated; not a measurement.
{"material": "amorphous SiO₂/largely crystalline HfO₂ with an oxide layer of 75% Ba and 25% Ag", "family": "dipole layers between amorphous silica and largely crystalline hafnia", "design": {"dopant": "Ba", "codopant": "Ag", "share": 25}, "added_cations_1e14_per_cm2": {"Ag": 1.81, "Ba": 5.44}, "method": "Learned potentials made this structure. NEP89 quenched the two films, and PET-MAD relaxed them, and then, with every mass set to 25 u, melted the middle of the stack at 5000 K, held it at 3200 K for 4.5 ps, cooled it to 1400 K in 9 ps and then to 100 K, and relaxed it. r²SCAN at 500 eV (PAW, Γ point, dipole correction) then relaxed it for up to 12 steps, towards 0.12 eV/Å. Atoms tagged 0 stayed where the potentials put them, and those tagged 2 moved as one body. The undoped stacks' and crystalline oxides' values were calculated beforehand in the DFT code, with the same PAW files. A threshold shift is the vacuum step of a blank, which is the same stack with a layer of HfO₂, less this stack's.", "check_against_measurements": "This method missed its check: for six elements, differences between mean shifts were 0.32 V off, where 0.25 was allowed and predicting no change gives 0.44. That supports a large change's direction, and not its size. The other quantities are unchecked. No measured shift was compared for Ag. No measured shift was compared for Ba.", "limits": "There is no silicon channel, gate metal or fixed charge, and the layer was put at the interface by hand. The potentials have no explicit long-range electrostatics. PET-MAD's energies favour large dipoles more than r²SCAN's do, so it probably exaggerates differences between layers. The slab's free faces can set its gap. The melt's height is fixed by an assumed volume for each oxide, which the added thickness mostly repeats.", "note": "This is one small glass. Its step scatters from glass to glass by 0.6 to 1.2 V, depending on the layer, so only the mean of many is a prediction. A state's shares are as the DFT code divides it among the atoms, and another division would give other shares.", "zero_of_the_shifts": "The blank only adds HfO₂ to HfO₂, which should shift nothing, yet its vacuum step lies 0.26 ± 0.05 V from that of the stack with no layer, for an unknown cause. So the zero of these shifts is unsure by about that much, and those from the blank were mostly more negative than the measured ones.", "threshold_shift_of_all_cells_V": {"mean": -1.365, "standard_error": 0.095, "cells": 126, "mean_from_the_stack_with_no_layer": -1.102}, "r2SCAN": {"vacuum_step_hafnia_less_silica_eV": -1.574, "slab_gap_eV": 3.138, "highest_filled_state_shares": {"O": 0.94, "Si": 0.04, "Hf": 0.0, "Ag": 0.0, "Ba": 0.01}, "lowest_empty_state_shares": {"O": 0.52, "Si": 0.02, "Hf": 0.13, "Ag": 0.26, "Ba": 0.08}, "threshold_shift_V": 0.015, "largest_force_left_eV_per_angstrom": 0.045, "dopants": {"Ag": {"effective_coordination_number": 3.09, "oxygen_bond_angstrom": 2.249, "share_of_its_oxygens_on_Si": 0.67, "share_of_its_oxygens_on_Hf": 0.33}, "Ba": {"effective_coordination_number": 5.31, "oxygen_bond_angstrom": 2.681, "share_of_its_oxygens_on_Si": 0.45, "share_of_its_oxygens_on_Hf": 0.65}}, "Si_O_Si_bridges": 43, "oxygens_on_one_Si": 10, "O_O_bonds": 0}, "structure_from_the_learned_potentials": {"cell_angstrom": [10.5, 10.5, 29.0], "elements": "O O Si O O O O Si Si O O Si O O O Si O O Si Si Si O O Si O O O Si O O Si Si O O O O O Si Si O O O Si Si O O Si O O Si O O O O O O O O O Si O Si Si O O O O Si Si O O Si O Hf O Hf O Hf Hf O O Hf Hf O O O O Hf O O O O O O O Hf O Hf O Hf O Hf O O Hf O O Hf O O O Hf O Hf O O O O O Hf O O O Hf O O O O Hf Hf O Hf Hf Hf O O O Hf O O O O O Hf O Ag O O Ba O Ba Ba O Ba Ba Ba O Ag O", "tags": "011101000101001110010010000011001100010010101110111010100001101011110111112211121121222211222112111112122111222222221111121112121221121222211222111111111111111", "positions_angstrom": [[2.293, 9.936, 7.051], [7.918, 0.692, 9.841], [3.522, 7.989, 13.647], [3.034, 5.226, 10.746], [10.026, 10.475, 7.257], [9.763, 7.604, 11.68], [7.614, 9.796, 5.948], [3.198, 8.731, 6.457], [0.568, 2.601, 8.524], [6.312, 4.316, 15.401], [9.346, 1.275, 5.16], [4.676, 9.052, 10.812], [1.461, 1.271, 8.532], [9.196, 4.045, 5.291], [6.393, 3.862, 12.85], [6.266, 6.578, 9.61], [7.504, 7.896, 12.808], [6.15, 9.936, 8.103], [1.002, 10.329, 7.951], [7.055, 4.404, 11.488], [3.392, 6.002, 7.333], [3.493, 7.612, 7.61], [8.269, 5.436, 11.99], [0.441, 7.893, 5.657], [5.853, 1.203, 6.142], [0.282, 7.858, 7.298], [1.754, 5.787, 7.4], [6.083, 5.442, 6.599], [7.703, 7.185, 10.109], [5.648, 10.383, 10.613], [0.398, 6.431, 8.109], [9.341, 2.633, 6.08], [6.045, 5.267, 10.569], [3.793, 2.772, 10.225], [2.081, 8.043, 5.385], [0.166, 2.857, 6.982], [4.703, 9.292, 5.975], [3.102, 4.022, 9.592], [6.062, 10.117, 6.487], [10.09, 9.16, 5.076], [2.553, 3.919, 13.157], [6.029, 2.026, 8.602], [2.623, 5.27, 12.297], [9.2, 10.286, 5.851], [0.843, 9.443, 9.31], [1.53, 3.75, 9.149], [1.837, 9.545, 10.587], [9.614, 5.577, 7.513], [9.366, 1.627, 11.926], [6.582, 3.13, 14.329], [9.783, 2.512, 9.459], [6.267, 6.156, 8.042], [0.369, 9.985, 17.988], [4.55, 5.86, 6.132], [3.365, 9.629, 10.064], [10.116, 6.56, 5.145], [7.469, 5.895, 5.826], [5.995, 3.833, 6.603], [8.076, 2.392, 7.06], [6.397, 0.549, 9.289], [4.298, 8.851, 12.416], [9.087, 5.544, 5.936], [8.714, 1.95, 10.514], [3.85, 4.76, 8.303], [1.77, 8.035, 11.242], [1.01, 5.752, 12.203], [5.192, 7.708, 10.08], [0.633, 6.934, 11.156], [6.465, 2.39, 7.085], [7.661, 3.188, 10.672], [0.364, 6.4, 9.68], [8.209, 7.084, 11.66], [3.464, 6.413, 13.105], [7.012, 9.416, 18.46], [4.574, 0.654, 21.915], [8.066, 1.916, 23.494], [2.642, 9.856, 20.202], [1.169, 5.595, 19.826], [8.637, 1.452, 16.291], [6.312, 3.067, 23.923], [2.96, 4.561, 20.101], [4.395, 6.495, 19.764], [9.812, 4.502, 22.392], [1.206, 4.361, 18.151], [4.573, 5.904, 21.91], [9.819, 0.626, 23.868], [1.062, 0.66, 21.91], [4.568, 7.164, 23.491], [4.784, 10.373, 17.645], [8.351, 0.252, 17.896], [9.821, 8.317, 23.921], [8.069, 8.632, 22.108], [4.57, 8.631, 22.102], [6.275, 10.235, 20.187], [6.415, 8.402, 16.846], [4.566, 1.916, 23.494], [6.643, 1.577, 16.545], [4.395, 0.15, 19.68], [7.937, 7.993, 19.364], [2.872, 3.12, 18.383], [8.09, 2.5, 14.518], [1.063, 1.917, 23.493], [0.08, 6.829, 18.658], [1.062, 3.384, 22.101], [1.065, 7.167, 23.488], [2.448, 7.159, 19.87], [10.31, 0.558, 15.446], [9.935, 4.961, 17.293], [6.322, 0.626, 23.866], [4.565, 3.378, 22.099], [2.815, 5.874, 23.853], [9.818, 9.754, 22.394], [8.061, 5.91, 21.911], [2.814, 4.497, 22.389], [8.063, 3.383, 22.103], [1.057, 5.907, 21.908], [1.899, 1.56, 17.768], [4.26, 2.098, 19.361], [4.903, 8.308, 19.165], [1.036, 8.75, 19.306], [2.048, 8.525, 14.064], [2.816, 8.314, 23.919], [6.288, 5.403, 20.056], [4.372, 8.143, 17.078], [9.767, 4.792, 20.234], [6.316, 5.875, 23.867], [4.343, 6.185, 17.791], [6.316, 8.316, 23.924], [1.541, 0.01, 16.475], [6.321, 9.75, 22.397], [8.074, 0.659, 21.912], [4.691, 1.356, 16.126], [8.16, 6.169, 19.803], [6.314, 4.501, 22.393], [9.273, 3.033, 17.264], [9.813, 3.068, 23.921], [2.816, 0.625, 23.861], [8.067, 7.164, 23.495], [2.815, 3.066, 23.919], [3.1, 0.562, 15.293], [10.055, 5.471, 15.451], [1.068, 8.634, 22.097], [9.812, 5.876, 23.863], [2.819, 9.75, 22.394], [4.456, 7.873, 14.994], [0.9, 6.99, 14.923], [4.046, 3.148, 16.807], [2.477, 8.801, 17.205], [10.235, 3.634, 13.301], [8.146, 5.531, 17.891], [6.378, 3.694, 18.025], [7.091, 6.756, 15.038], [10.066, 9.502, 20.355], [10.0, 1.4, 19.638], [9.981, 9.943, 13.028], [3.641, 1.527, 12.287], [1.488, 0.126, 11.682], [3.93, 4.541, 14.924], [5.382, 2.012, 14.305]]}, "structure_after_r2SCAN": {"cell_angstrom": [10.5, 10.5, 29.0], "elements": "O O Si O O O O Si Si O O Si O O O Si O O Si Si Si O O Si O O O Si O O Si Si O O O O O Si Si O O O Si Si O O Si O O Si O O O O O O O O O Si O Si Si O O O O Si Si O O Si O Hf O Hf O Hf Hf O O Hf Hf O O O O Hf O O O O O O O Hf O Hf O Hf O Hf O O Hf O O Hf O O O Hf O Hf O O O O O Hf O O O Hf O O O O Hf Hf O Hf Hf Hf O O O Hf O O O O O Hf O Ag O O Ba O Ba Ba O Ba Ba Ba O Ag O", "tags": "011101000101001110010010000011001100010010101110111010100001101011110111112211121121222211222112111112122111222222221111121112121221121222211222111111111111111", "positions_angstrom": [[2.293, 9.936, 7.051], [7.855, 0.772, 9.919], [3.393, 8.024, 13.567], [2.983, 5.233, 10.721], [10.026, 10.475, 7.257], [9.695, 7.612, 11.675], [7.614, 9.796, 5.948], [3.198, 8.731, 6.457], [0.568, 2.601, 8.524], [6.159, 4.525, 15.141], [9.346, 1.275, 5.16], [4.599, 9.093, 10.779], [1.461, 1.271, 8.532], [9.196, 4.045, 5.291], [6.206, 3.74, 12.634], [6.194, 6.638, 9.585], [7.476, 8.121, 12.754], [6.15, 9.936, 8.103], [1.002, 10.329, 7.951], [6.944, 4.476, 11.418], [3.392, 6.002, 7.333], [3.493, 7.612, 7.61], [8.034, 5.557, 12.092], [0.441, 7.893, 5.657], [5.853, 1.203, 6.142], [0.282, 7.858, 7.298], [1.754, 5.787, 7.4], [6.083, 5.442, 6.599], [7.62, 7.247, 10.111], [5.594, 10.397, 10.598], [0.398, 6.431, 8.109], [9.341, 2.633, 6.08], [5.92, 5.344, 10.534], [3.795, 2.779, 10.207], [2.081, 8.043, 5.385], [0.166, 2.857, 6.982], [4.703, 9.292, 5.975], [3.089, 4.023, 9.581], [6.062, 10.117, 6.487], [10.09, 9.16, 5.076], [2.458, 3.916, 13.121], [6.029, 2.026, 8.602], [2.532, 5.255, 12.257], [9.2, 10.286, 5.851], [0.793, 9.441, 9.295], [1.519, 3.753, 9.142], [1.744, 9.56, 10.599], [9.614, 5.577, 7.513], [9.25, 1.818, 11.94], [6.397, 3.238, 14.188], [9.779, 2.478, 9.432], [6.267, 6.156, 8.042], [0.201, 10.305, 17.904], [4.55, 5.86, 6.132], [3.275, 9.708, 10.091], [10.116, 6.56, 5.145], [7.469, 5.895, 5.826], [5.995, 3.833, 6.603], [8.076, 2.392, 7.06], [6.368, 0.56, 9.295], [4.232, 8.861, 12.379], [9.087, 5.544, 5.936], [8.655, 2.083, 10.489], [3.85, 4.76, 8.303], [1.718, 8.032, 11.212], [0.929, 5.752, 12.179], [5.1, 7.767, 10.01], [0.562, 6.948, 11.146], [6.465, 2.39, 7.085], [7.7, 3.406, 10.515], [0.309, 6.396, 9.677], [8.116, 7.176, 11.663], [3.357, 6.431, 13.06], [6.795, 9.641, 18.352], [4.383, 0.948, 21.798], [7.875, 2.21, 23.377], [2.457, 10.145, 20.082], [0.983, 5.878, 19.708], [8.426, 1.7, 16.224], [6.121, 3.361, 23.806], [2.768, 4.832, 19.991], [4.2, 6.747, 19.674], [9.621, 4.796, 22.274], [1.019, 4.652, 18.029], [4.383, 6.198, 21.792], [9.628, 0.92, 23.751], [0.872, 0.953, 21.793], [4.377, 7.458, 23.374], [4.631, 10.574, 17.556], [8.158, 0.433, 17.758], [9.631, 8.611, 23.804], [7.879, 8.926, 21.99], [4.38, 8.925, 21.985], [6.08, 10.486, 20.081], [6.214, 8.612, 16.74], [4.376, 2.21, 23.377], [6.436, 1.924, 16.574], [4.213, 0.434, 19.568], [7.739, 8.255, 19.29], [2.675, 3.412, 18.232], [7.892, 2.611, 14.433], [0.873, 2.211, 23.376], [-0.11, 7.114, 18.558], [0.872, 3.677, 21.984], [0.874, 7.461, 23.37], [2.265, 7.43, 19.77], [10.13, 0.836, 15.34], [9.737, 5.22, 17.198], [6.132, 0.92, 23.748], [4.375, 3.672, 21.982], [2.625, 6.168, 23.736], [9.628, 10.048, 22.277], [7.871, 6.204, 21.793], [2.624, 4.791, 22.272], [7.873, 3.676, 21.986], [0.867, 6.201, 21.79], [1.708, 1.865, 17.608], [4.082, 2.363, 19.16], [4.72, 8.537, 19.063], [0.864, 9.029, 19.188], [1.929, 8.587, 13.943], [2.625, 8.608, 23.802], [6.099, 5.658, 19.952], [4.175, 8.359, 16.976], [9.575, 5.064, 20.108], [6.126, 6.168, 23.75], [4.144, 6.395, 17.697], [6.125, 8.61, 23.807], [1.342, 0.279, 16.369], [6.131, 10.043, 22.28], [7.883, 0.953, 21.795], [4.498, 1.601, 16.092], [7.964, 6.431, 19.693], [6.124, 4.795, 22.276], [9.086, 3.295, 17.166], [9.623, 3.362, 23.804], [2.625, 0.919, 23.744], [7.877, 7.458, 23.378], [2.624, 3.36, 23.802], [2.949, 0.746, 15.227], [9.828, 5.683, 15.346], [0.878, 8.928, 21.98], [9.622, 6.169, 23.746], [2.628, 10.044, 22.277], [4.298, 7.931, 14.933], [0.73, 7.129, 14.806], [3.806, 3.434, 16.63], [2.281, 9.052, 17.124], [10.191, 3.677, 13.404], [7.959, 5.848, 17.755], [6.114, 4.118, 17.792], [6.979, 6.965, 14.958], [9.889, 9.782, 20.238], [9.786, 1.673, 19.536], [9.711, 10.073, 12.939], [3.531, 1.548, 12.267], [1.33, 0.132, 11.68], [3.795, 5.014, 14.959], [5.228, 2.095, 14.278]]}, "run_times": ["melt and quench of 2 cells with the learned potential PET-MAD, 64 runs (159 atoms): 2,078 to 5,082 s each on 4 vCPUs (AMD EPYC, Intel Xeon).", "r²SCAN relaxation, 126 runs (159 atoms): 127 to 819 s each on 16 vCPUs (AMD EPYC, Intel Xeon).", "HSE06 single point, 4 runs (159 atoms): 568 to 1,014 s each on 16 vCPUs (AMD EPYC, Intel Xeon)."]}